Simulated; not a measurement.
{"material": "amorphous SiO₂/largely crystalline HfO₂ with an oxide layer of 50% Be and 50% Ti", "family": "dipole layers between amorphous silica and largely crystalline hafnia", "design": {"dopant": "Ti", "codopant": "Be", "share": 50}, "added_cations_1e14_per_cm2": {"Be": 3.63, "Ti": 3.63}, "method": "Learned potentials made this structure. NEP89 quenched the two films, and PET-MAD relaxed them, and then, with every mass set to 25 u, melted the middle of the stack at 5000 K, held it at 3200 K for 4.5 ps, cooled it to 1400 K in 9 ps and then to 100 K, and relaxed it. r²SCAN at 500 eV (PAW, Γ point, dipole correction) then relaxed it for up to 12 steps, towards 0.12 eV/Å. Atoms tagged 0 stayed where the potentials put them, and those tagged 2 moved as one body. The undoped stacks' and crystalline oxides' values were calculated beforehand in the DFT code, with the same PAW files. A threshold shift is the vacuum step of a blank, which is the same stack with a layer of HfO₂, less this stack's.", "check_against_measurements": "This method missed its check: for six elements, differences between mean shifts were 0.32 V off, where 0.25 was allowed and predicting no change gives 0.44. That supports a large change's direction, and not its size. The other quantities are unchecked. No measured shift was compared for Be. Measured with Ti alone, in other stacks: about +0.25 V for 1 nm of its oxide (Maeng et al., Applied Physics Letters 96, 082905, 2010).", "limits": "There is no silicon channel, gate metal or fixed charge, and the layer was put at the interface by hand. The potentials have no explicit long-range electrostatics. PET-MAD's energies favour large dipoles more than r²SCAN's do, so it probably exaggerates differences between layers. The slab's free faces can set its gap. The melt's height is fixed by an assumed volume for each oxide, which the added thickness mostly repeats.", "note": "This is one small glass. Its step scatters from glass to glass by 0.6 to 1.2 V, depending on the layer, so only the mean of many is a prediction. A state's shares are as the DFT code divides it among the atoms, and another division would give other shares.", "zero_of_the_shifts": "The blank only adds HfO₂ to HfO₂, which should shift nothing, yet its vacuum step lies 0.26 ± 0.05 V from that of the stack with no layer, for an unknown cause. So the zero of these shifts is unsure by about that much, and those from the blank were mostly more negative than the measured ones.", "threshold_shift_of_all_cells_V": {"mean": 0.081, "standard_error": 0.068, "cells": 128, "mean_from_the_stack_with_no_layer": 0.345}, "r2SCAN": {"vacuum_step_hafnia_less_silica_eV": -1.798, "slab_gap_eV": 3.466, "highest_filled_state_shares": {"O": 0.95, "Si": 0.02, "Hf": 0.02, "Be": 0.01, "Ti": 0.01}, "lowest_empty_state_shares": {"O": 0.21, "Si": 0.01, "Hf": 0.03, "Be": 0.02, "Ti": 0.74}, "threshold_shift_V": 0.832, "largest_force_left_eV_per_angstrom": 1.278, "dopants": {"Be": {"effective_coordination_number": 3.38, "oxygen_bond_angstrom": 1.591, "share_of_its_oxygens_on_Si": 0.17, "share_of_its_oxygens_on_Hf": 0.67}, "Ti": {"effective_coordination_number": 4.13, "oxygen_bond_angstrom": 1.835, "share_of_its_oxygens_on_Si": 0.53, "share_of_its_oxygens_on_Hf": 0.29}}, "Si_O_Si_bridges": 42, "oxygens_on_one_Si": 12, "O_O_bonds": 0}, "HSE06_on_that_structure": {"vacuum_step_hafnia_less_silica_eV": -1.926, "slab_gap_eV": 4.798}, "structure_from_the_learned_potentials": {"cell_angstrom": [10.5, 10.5, 28.0], "elements": "O Si Si Si O O O Si O O O O O O O Si O O Si Si O O Si O O Si O O Si O Si O Si O Si O O O Si O O O O O Si Si O O O Si O O O O Si O O Si O O O O O Si O Si O Si Si Si O O O O Hf O O O Hf Hf O Hf O Hf Hf O O Hf O O O O Hf O O O O Hf Hf O O O Hf O O Hf O O O O Hf O Hf Hf O O Hf Hf Hf O O O O O O O O O Hf O O Hf Hf Hf Hf O O O O Hf O O O O O O Be Be Ti Ti O Ti O O O O Be Ti Be O O O O O", "tags": "00010101100101010011101101110001011110000001000010010101011110101100010112121211111222221212111212222222112122211212121121221211112122121122211111111111111111111111", "positions_angstrom": [[7.743, 0.365, 5.564], [9.655, 6.299, 8.182], [7.18, 1.645, 6.439], [7.954, 6.304, 10.772], [1.966, 5.513, 5.766], [2.67, 4.031, 9.676], [10.245, 7.582, 7.397], [3.033, 9.443, 10.154], [9.514, 0.73, 9.991], [6.762, 8.245, 5.369], [7.498, 1.3, 8.017], [1.151, 0.776, 11.384], [8.402, 5.485, 7.532], [5.396, 3.043, 10.393], [0.429, 5.288, 8.104], [1.64, 10.145, 12.429], [3.124, 0.401, 6.79], [3.268, 7.054, 7.528], [8.841, 6.963, 13.714], [1.847, 3.685, 11.043], [6.709, 7.375, 10.796], [9.973, 4.476, 5.812], [5.095, 7.247, 10.8], [4.459, 6.736, 12.204], [5.882, 6.712, 7.357], [6.769, 3.57, 11.038], [6.482, 4.044, 12.571], [7.175, 10.332, 10.169], [1.796, 0.036, 7.66], [5.55, 1.588, 6.239], [4.544, 6.226, 8.115], [4.391, 8.585, 10.291], [3.195, 3.532, 8.206], [9.125, 6.696, 9.687], [9.294, 10.027, 13.622], [8.565, 0.39, 12.466], [1.299, 4.772, 12.137], [1.057, 1.199, 8.554], [6.973, 10.341, 8.566], [4.412, 6.795, 5.23], [4.245, 4.676, 7.732], [9.366, 8.758, 5.378], [4.045, 2.17, 8.315], [2.914, 2.809, 11.923], [7.913, 9.271, 5.958], [8.308, 4.665, 6.135], [7.144, 5.593, 5.331], [2.264, 9.379, 8.705], [8.979, 8.5, 13.276], [2.872, 6.86, 5.95], [5.365, 10.351, 8.208], [4.69, 6.16, 9.698], [7.734, 9.245, 7.607], [3.561, 0.458, 10.358], [6.051, 6.814, 5.745], [0.501, 2.969, 10.45], [7.751, 3.126, 6.109], [8.226, 0.823, 10.955], [0.432, 10.077, 13.531], [4.265, 8.184, 14.428], [8.421, 6.209, 12.327], [1.903, 3.441, 7.194], [7.394, 4.86, 10.299], [0.908, 4.65, 6.672], [2.011, 8.942, 11.353], [4.016, 6.782, 13.738], [0.64, 10.018, 6.689], [0.274, 8.526, 6.198], [4.538, 0.976, 7.357], [0.463, 1.404, 10.063], [1.712, 7.989, 5.56], [5.554, 0.22, 14.992], [1.066, 5.805, 17.217], [2.364, 5.739, 20.949], [10.079, 2.22, 18.586], [10.337, 2.244, 20.742], [9.041, 7.722, 18.256], [2.365, 9.24, 20.952], [5.008, 2.195, 18.671], [4.9, 5.794, 18.653], [8.961, 3.895, 18.874], [10.092, 5.724, 18.588], [1.093, 9.259, 17.173], [3.83, 9.238, 22.349], [6.495, 0.495, 21.247], [7.61, 2.246, 20.95], [5.082, 5.744, 20.765], [6.495, 7.493, 21.248], [2.838, 0.926, 15.474], [5.125, 0.492, 22.722], [4.847, 5.606, 14.572], [7.941, 3.995, 22.766], [10.226, 9.277, 18.661], [6.244, 3.959, 19.058], [0.941, 3.96, 19.068], [7.607, 9.245, 20.952], [3.574, 2.37, 17.217], [3.83, 2.238, 22.349], [9.087, 2.243, 22.33], [10.379, 7.494, 22.697], [7.939, 0.496, 22.765], [10.336, 5.742, 20.742], [3.829, 5.738, 22.347], [5.082, 9.244, 20.766], [0.992, 7.507, 19.107], [2.368, 0.501, 17.377], [2.682, 7.488, 22.766], [8.984, 0.322, 18.167], [2.682, 3.988, 22.765], [5.126, 7.49, 22.723], [1.25, 0.488, 21.23], [6.259, 7.484, 19.051], [2.295, 7.536, 17.479], [1.25, 3.988, 21.227], [6.423, 2.117, 17.169], [2.682, 0.488, 22.77], [7.537, 3.946, 17.327], [9.087, 5.742, 22.33], [2.314, 4.063, 17.508], [3.73, 4.129, 18.927], [10.381, 3.99, 22.698], [8.995, 2.434, 16.727], [10.378, 0.493, 22.698], [5.126, 3.992, 22.724], [3.733, 7.578, 18.83], [5.083, 2.245, 20.766], [6.234, 0.461, 19.135], [6.693, 9.211, 17.093], [5.129, 9.268, 18.586], [4.858, 2.691, 14.671], [2.365, 2.237, 20.952], [7.504, 7.214, 16.934], [1.25, 7.489, 21.228], [9.086, 9.243, 22.33], [7.581, 0.51, 16.65], [7.609, 5.744, 20.951], [3.518, 5.854, 16.938], [8.774, 5.584, 17.086], [7.94, 7.493, 22.764], [6.495, 3.994, 21.248], [10.335, 9.243, 20.742], [5.438, 1.269, 12.506], [0.955, 0.576, 19.07], [0.945, 2.331, 17.036], [3.029, 10.318, 13.246], [2.691, 3.924, 15.443], [5.411, 1.395, 13.994], [3.478, 2.469, 15.511], [4.326, 1.833, 11.273], [5.956, 4.119, 14.254], [7.323, 3.978, 15.295], [3.93, 9.949, 14.851], [6.223, 5.674, 17.137], [3.612, 9.256, 16.823], [8.703, 0.02, 15.074], [0.137, 3.577, 14.681], [3.443, 5.297, 15.399], [0.987, 4.957, 13.935], [10.319, 2.746, 15.894], [3.779, 0.409, 18.791], [7.821, 7.049, 14.99], [10.249, 6.264, 14.144], [2.565, 6.209, 14.282], [7.83, 2.371, 11.01]]}, "structure_after_r2SCAN": {"cell_angstrom": [10.5, 10.5, 28.0], "elements": "O Si Si Si O O O Si O O O O O O O Si O O Si Si O O Si O O Si O O Si O Si O Si O Si O O O Si O O O O O Si Si O O O Si O O O O Si O O Si O O O O O Si O Si O Si Si Si O O O O Hf O O O Hf Hf O Hf O Hf Hf O O Hf O O O O Hf O O O O Hf Hf O O O Hf O O Hf O O O O Hf O Hf Hf O O Hf Hf Hf O O O O O O O O O Hf O O Hf Hf Hf Hf O O O O Hf O O O O O O Be Be Ti Ti O Ti O O O O Be Ti Be O O O O O", "tags": "00010101100101010011101101110001011110000001000010010101011110101100010112121211111222221212111212222222112122211212121121221211112122121122211111111111111111111111", "positions_angstrom": [[7.743, 0.365, 5.564], [9.655, 6.299, 8.182], [7.18, 1.645, 6.439], [8.007, 6.141, 10.709], [1.966, 5.513, 5.766], [2.703, 4.021, 9.677], [10.245, 7.582, 7.397], [3.115, 9.319, 10.073], [9.562, 0.736, 10.008], [6.762, 8.245, 5.369], [7.498, 1.3, 8.017], [1.245, 0.575, 11.358], [8.402, 5.485, 7.532], [5.556, 2.749, 10.341], [0.429, 5.288, 8.104], [1.733, 9.857, 12.314], [3.124, 0.401, 6.79], [3.268, 7.054, 7.528], [9.062, 6.775, 13.513], [1.982, 3.625, 11.066], [6.741, 7.169, 10.876], [9.973, 4.476, 5.812], [5.124, 7.199, 10.777], [4.319, 6.919, 12.159], [5.882, 6.712, 7.357], [6.863, 3.462, 10.93], [6.387, 4.158, 12.312], [7.211, 10.312, 10.168], [1.796, 0.036, 7.66], [5.55, 1.588, 6.239], [4.544, 6.226, 8.115], [4.524, 8.531, 10.105], [3.195, 3.532, 8.206], [9.143, 6.696, 9.677], [9.462, 9.768, 13.502], [8.668, 0.188, 12.452], [1.613, 4.813, 12.124], [1.057, 1.199, 8.554], [6.973, 10.341, 8.566], [4.412, 6.795, 5.23], [4.245, 4.676, 7.732], [9.366, 8.758, 5.378], [4.045, 2.17, 8.315], [3.036, 2.694, 11.891], [7.913, 9.271, 5.958], [8.308, 4.665, 6.135], [7.144, 5.593, 5.331], [2.264, 9.379, 8.705], [9.228, 8.276, 12.968], [2.872, 6.86, 5.95], [5.365, 10.351, 8.208], [4.708, 6.092, 9.702], [7.734, 9.245, 7.607], [3.621, 0.329, 10.383], [6.051, 6.814, 5.745], [0.613, 2.872, 10.593], [7.751, 3.126, 6.109], [8.296, 0.734, 10.987], [0.586, 9.865, 13.46], [5.299, 8.477, 14.105], [8.589, 5.921, 12.213], [1.903, 3.441, 7.194], [7.538, 4.69, 10.123], [0.908, 4.65, 6.672], [2.061, 8.716, 11.181], [4.38, 7.216, 13.76], [0.64, 10.018, 6.689], [0.274, 8.526, 6.198], [4.538, 0.976, 7.357], [0.545, 1.329, 10.104], [1.712, 7.989, 5.56], [6.15, 0.536, 15.0], [1.312, 5.784, 16.659], [2.685, 5.755, 20.489], [10.33, 2.118, 18.167], [10.658, 2.26, 20.282], [9.344, 7.753, 17.884], [2.686, 9.256, 20.492], [5.235, 2.263, 18.23], [5.187, 5.78, 18.246], [9.297, 3.844, 18.409], [10.439, 5.771, 18.134], [1.391, 9.307, 16.64], [4.151, 9.254, 21.889], [6.816, 0.511, 20.787], [7.931, 2.263, 20.49], [5.403, 5.761, 20.305], [6.816, 7.509, 20.787], [3.31, 1.128, 14.881], [5.446, 0.508, 22.262], [5.032, 5.827, 14.373], [8.262, 4.011, 22.306], [10.584, 9.287, 18.196], [6.544, 4.03, 18.661], [1.252, 4.013, 18.643], [7.928, 9.261, 20.492], [3.794, 2.519, 16.712], [4.151, 2.254, 21.889], [9.408, 2.26, 21.87], [10.7, 7.51, 22.236], [8.26, 0.512, 22.305], [10.656, 5.759, 20.282], [4.15, 5.755, 21.887], [5.403, 9.26, 20.306], [1.352, 7.489, 18.561], [2.646, 0.533, 16.732], [3.003, 7.504, 22.305], [9.277, 0.32, 17.944], [3.003, 4.005, 22.305], [5.446, 7.506, 22.262], [1.571, 0.505, 20.77], [6.539, 7.457, 18.632], [2.582, 7.554, 16.718], [1.571, 4.004, 20.767], [6.668, 2.248, 16.839], [3.003, 0.504, 22.31], [7.856, 3.953, 16.939], [9.408, 5.758, 21.869], [2.579, 4.08, 17.165], [4.012, 4.067, 18.603], [10.702, 4.006, 22.238], [9.184, 2.276, 16.31], [10.699, 0.509, 22.238], [5.446, 4.008, 22.263], [4.036, 7.69, 18.113], [5.404, 2.261, 20.306], [6.497, 0.504, 18.693], [6.935, 9.176, 16.776], [5.391, 9.293, 18.149], [5.197, 3.026, 14.493], [2.686, 2.253, 20.491], [7.756, 7.236, 16.649], [1.57, 7.506, 20.767], [9.407, 9.259, 21.87], [7.736, 0.522, 16.327], [7.93, 5.76, 20.49], [3.802, 5.687, 16.699], [9.044, 5.63, 16.739], [8.261, 7.509, 22.304], [6.816, 4.01, 20.788], [10.656, 9.259, 20.282], [5.264, 1.004, 12.714], [1.322, 0.578, 18.601], [1.173, 2.284, 16.557], [3.116, 9.756, 13.148], [2.788, 4.192, 14.922], [5.79, 1.669, 14.036], [3.745, 2.676, 15.065], [4.414, 1.671, 11.28], [6.274, 4.442, 14.058], [7.743, 4.006, 14.872], [4.476, 10.1, 14.403], [6.492, 5.65, 16.716], [3.874, 9.379, 16.108], [8.966, -0.333, 14.994], [0.251, 3.387, 14.263], [3.665, 5.528, 15.131], [1.158, 4.785, 13.886], [10.479, 2.554, 15.502], [4.06, 0.442, 18.152], [7.964, 6.944, 14.695], [10.474, 6.173, 14.049], [2.984, 7.045, 14.694], [7.892, 2.272, 11.26]]}, "run_times": ["melt and quench of 2 cells with the learned potential PET-MAD, 64 runs (164 atoms): 2,217 to 6,527 s each on 4 vCPUs (AMD EPYC, Intel Xeon).", "r²SCAN relaxation, 128 runs (164 atoms): 104 to 839 s each on 16 vCPUs (AMD EPYC, Intel Xeon).", "HSE06 single point, 4 runs (164 atoms): 380 to 562 s each on 16 vCPUs (AMD EPYC)."]}